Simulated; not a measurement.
{"formula": "Mn2NbGa", "space_group": "Fm-3m", "property": "relaxed structure and formation energy", "method": {"name": "r²SCAN", "program": "dft", "known_error": "On magnetic metals in our tests, it missed measured formation enthalpies by 0.08 eV per atom and volumes by 2% on average. Its competing phases and elements may have used any of our builds. Put on one zero, their energies agreed within 0.13 meV per atom in nine of ten, but about one magnetic run in fifty ended in another state."}, "notes": ["A learned potential took the relaxation's first steps, and DFT finished it. No distortion of lower symmetry was looked for, except any that an order of spins or orbitals brings, so the crystal may be unstable against one.", "The hull is built from a list of measured and predicted phases of these elements, in the same method. Most of those were relaxed by a learned potential and then loosely by DFT, which in a few left the potential's cell as it was.", "In our tests the cohesive energies of 22 transition metals missed by 0.4 eV per atom on average, and a compound carries its elements' errors in proportion.", "The states at the Fermi level are averaged over about 0.1 eV.", "Our list of phases has no other structure of this formula, so none was compared.", "r²SCAN can give a metal moments that are too large, or that the real one lacks, and can choose the wrong order.", "r²SCAN's large moments on Mn made several metals' volumes over 5% too large in our tests."], "structure": {"cell": {"a": 6.211}, "sites": [["Mn", "8c", 0.25, 0.25, 0.25], ["Nb", "4a", 0, 0, 0], ["Ga", "4b", 0.5, 0.5, 0.5]], "relaxed_in": "r²SCAN", "before_relaxation": {"source": "a calculated one from the Materials Project", "space_group": "Fm-3m", "cell": {"a": 6.012}, "sites": [["Mn", "8c", 0.25, 0.25, 0.25], ["Nb", "4a", 0, 0, 0], ["Ga", "4b", 0.5, 0.5, 0.5]]}}, "values": {"formation_energy_eV_per_atom": -0.194, "energy_above_hull_meV_per_atom": 51, "cohesive_energy_eV_per_atom": 4.13, "band_gap_eV": 0.0, "states_at_fermi_level_per_eV_per_atom": 0.59, "unenhanced_sommerfeld_coefficient_mJ_per_K2_per_mol_of_atoms": 1.39, "density_g_per_cm3": 7.55, "volume_Å3_per_atom": 14.98, "magnetic_order": "ferrimagnetic", "kind_of_order_is_decided_in_this_method": true, "net_moment_μB_per_formula_unit": 5.55, "dimensions_of_bonding": 3, "is_polar": false, "nearest_neighbours_Å": {"Mn–Ga": 2.69, "Mn–Nb": 2.69}, "neighbours": {"Mn": "4 Nb at 2.69 Å, 4 Ga at 2.69 Å and 6 Mn at 3.11 Å", "Nb": "8 Mn at 2.69 Å and 6 Ga at 3.11 Å", "Ga": "8 Mn at 2.69 Å and 6 Nb at 3.11 Å"}, "lowest_mixture_of_other_formulas": [{"formula": "Nb3Ga2", "space_group": "P4/mbm", "share_of_atoms": 0.417, "formation_energy_eV_per_atom": -0.449, "structure_is_from": "the Materials Project"}, {"formula": "Mn3Ga", "space_group": "I4/mmm", "share_of_atoms": 0.333, "formation_energy_eV_per_atom": -0.172, "structure_is_from": "the Materials Project"}, {"formula": "Mn", "share_of_atoms": 0.25}], "energy_above_that_mixture_meV_per_atom": 51}, "notes_on_the_results": {"notes": ["The formation energy is relative to antiferromagnetic δ-Mn (lower in r²SCAN than its usual form), bcc Nb and α-Ga."]}, "run_times": {"relaxation_and_ground_state": ["The learned potential PET-OMat, first guess at the structure, which DFT may not use (4 atoms): 8 s on 4 vCPUs (Intel Xeon).", "r²SCAN single point, 3 runs (4 atoms, spin-polarised): from 4 s (6×6×6 k-mesh) to 7 s (9×9×9 k-mesh, light settings) on 4 vCPUs (AMD EPYC), summing to 16 s.", "r²SCAN relaxation (4 atoms, 9×9×9 k-mesh, spin-polarised, 5 steps): 11 s on 4 vCPUs (AMD EPYC).", "r²SCAN relaxation, 3 runs (spin-polarised): from 9 s (4 atoms, 15×15×15 k-mesh, 5 steps) to 14 s (8 atoms, 720 k-points, 4 steps) on 16 vCPUs (AMD EPYC), summing to 35 s.", "r²SCAN single point, 7 runs (spin-polarised): from 7 s (4 atoms, 9×9×9 k-mesh, light settings) to 28 s (8 atoms, 720 k-points) on 4 vCPUs (AMD EPYC), summing to 1.7 min.", "r²SCAN single point with band energies (4 atoms, 15×15×15 k-mesh, bands at 132 k-points, spin-polarised): 11 s on 4 vCPUs (AMD EPYC).", "Together these used 19 vCPU-minutes."]}}